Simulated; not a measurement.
{"formula": "SrCa7Mn8O21", "space_group": "P1", "property": "electric field gradients and quadrupole couplings", "method": {"name": "r²SCAN+U (U = 1.7 eV on Mn)", "program": "dft", "known_error": "In our tests on 74 crystals, none a known magnet or with a U, 83 quadrupole couplings lay typically 10% from the measured ones, but small ones can be far off, and in four salts with nearly degenerate d orbitals Fe's Mössbauer splittings were mostly 1.6 to 3 times too large."}, "notes": ["The gradients are those of the magnetic state, whose order, uneven filling of the orbitals or slight distortion can give a site a gradient or an asymmetry that the structure's symmetry forbids. An NQR line leaves out the hyperfine field of that order, which would split it.", "The remaining notes are on the crystal's structure and ground state.", "r²SCAN+U can choose the wrong magnetic order, or give one to a crystal that really has none."], "caution": "Some of these results are doubtful; see the notes after them.", "structure": {"cell": {"a": 7.513, "b": 7.508, "c": 7.771, "alpha": 89.99, "beta": 86.58, "gamma": 89.75}, "sites": [["Sr", "1a", -0.0028, 0.0006, 0.0042], ["Ca", "1a", 0.0312, 0.9949, 0.5205], ["Ca", "1a", 0.4874, 0.5007, 0.0287], ["Ca", "1a", 0.4854, 0.9728, 0.0181], ["Ca", "1a", 0.486, 0.4902, 0.516], ["Ca", "1a", 0.5004, 0.9635, 0.4942], ["Ca", "1a", 1.0037, 0.507, 1.0093], ["Ca", "1a", 0.9976, 0.5166, 0.5051], ["Mn", "1a", 0.2396, 0.2471, 0.2682], ["Mn", "1a", 0.2551, 0.7402, 0.2664], ["Mn", "1a", 0.2545, 0.7423, 0.7623], ["Mn", "1a", 0.2735, 0.2429, 0.7563], ["Mn", "1a", 0.7283, 0.2489, 0.7633], ["Mn", "1a", 0.7433, 0.7418, 0.2553], ["Mn", "1a", 0.7461, 0.2491, 0.2464], ["Mn", "1a", 0.7602, 0.747, 0.7488], ["O", "1a", 0.0073, 0.6984, 0.7726], ["O", "1a", 0.1904, 0.4992, 0.2379], ["O", "1a", 0.194, 0.2793, 0.5297], ["O", "1a", 0.239, 0.7207, 0.5107], ["O", "1a", 0.2191, 0.9946, 0.7403], ["O", "1a", 0.2999, 0.4938, 0.7924], ["O", "1a", 0.2486, 0.766, 0.0211], ["O", "1a", 0.2758, 0.2182, 0.0054], ["O", "1a", 0.2774, 0.9923, 0.2922], ["O", "1a", 0.4934, 0.2996, 0.2686], ["O", "1a", 0.5008, 0.697, 0.2744], ["O", "1a", 0.5098, 0.7858, 0.7449], ["O", "1a", 0.526, 0.2126, 0.6475], ["O", "1a", 0.6987, 0.9974, 0.228], ["O", "1a", 0.7463, 0.7196, 0.0122], ["O", "1a", 0.7365, 0.4898, 0.6949], ["O", "1a", 0.8058, 0.01, 0.7565], ["O", "1a", 0.8014, 0.4976, 0.2833], ["O", "1a", 0.796, 0.2864, 0.9857], ["O", "1a", 0.8083, 0.7843, 0.4806], ["O", "1a", 0.9879, 0.1895, 0.2816]], "relaxed_in": "r²SCAN+U (U = 1.7 eV on Mn)", "starting_structure": "a calculated one from the Materials Project"}, "values": {"sites": null}, "ground_state": {"method": "r²SCAN+U", "program": "dft", "energy_above_hull_meV_per_atom": 95, "magnetic_order": "ferromagnetic", "kind_of_order_is_decided_in_this_method": false}, "notes_on_the_results": {"notes": ["The gradients are for atoms at rest. Vzz is the tensor's principal value of largest size, in 10²¹ V/m², and η its asymmetry. C_Q is the size of eQVzz/h, for ⁵⁵Mn, which has spin 5/2 and Q = +330 mb (Stone, IAEA, INDC(NDS)-0833, 2021). A site's number counts its element's sites in the structure's order. None is given as a value, since a gradient at Mn didn't settle.", "The gradient at Mn1 didn't settle, since its Vzz of about +1.22 changes by 0.31 on a coarser mesh of k-points.", "At Mn2, Vzz = +4.58 towards a neighbouring O and η = 0.20, so ⁵⁵Mn has C_Q = 36.5 MHz and its highest NQR line at 10.9 MHz.", "At Mn3, Vzz = −2.02 towards a neighbouring O and η = 0.36, so ⁵⁵Mn has C_Q = 16.2 MHz and its highest NQR line at 4.73 MHz.", "At Mn4, Vzz = +2.25 at 49° to its shortest bond (to O) and η = 0.28, so ⁵⁵Mn has C_Q = 17.9 MHz and its highest NQR line at 5.30 MHz.", "At Mn5, Vzz = +8.46 at 71° to its shortest bond (to O) and η = 0.52, so ⁵⁵Mn has C_Q = 67.5 MHz and its highest NQR line at 19.3 MHz.", "At Mn6, Vzz = −5.03 towards a neighbouring O and η = 0.93, so ⁵⁵Mn has C_Q = 40.2 MHz and its highest NQR line at 10.7 MHz.", "At Mn7, Vzz = −1.00 towards a neighbouring O and η = 0.28, so ⁵⁵Mn has C_Q = 7.96 MHz and its highest NQR line at 2.35 MHz.", "At Mn8, Vzz = +2.77 towards a neighbouring O and η = 0.23, so ⁵⁵Mn has C_Q = 22.1 MHz and its highest NQR line at 6.55 MHz. A coarser mesh of k-points changes it by 12%.", "By Löwdin's projections, Mn2's d orbitals hold 5.11 electrons, and dxy + dx²−y² − (dxz + dyz)/2 − dz² is −0.16, with z along the axis of Vzz; Mn5's d orbitals hold 5.13 electrons, and dxy + dx²−y² − (dxz + dyz)/2 − dz² is −0.26, with z along the axis of Vzz; Mn6's d orbitals hold 5.08 electrons, and dxy + dx²−y² − (dxz + dyz)/2 − dz² is +0.04, with z along the axis of Vzz. These counts move charge from anions to cations, so they compare only between sites with like neighbours, and to about 0.03 electron. A positive imbalance makes Vzz more positive, but uneven p orbitals, which aren't counted, often outweigh it.", "Vzz at other sites: Sr +8.39, Ca1 +3.84, Ca2 +3.08 (with η = 0.92, so of unsure sign), Ca3 +3.50, Ca4 −2.95 (with η = 0.88, so of unsure sign), Ca5 −3.19, Ca6 +4.57, Ca7 −3.25 (with η = 0.85, so of unsure sign), O1 +9.60, O2 +8.78, O3 +9.26, O4 +9.80, O5 +9.10, O6 +8.45, O7 +8.86, O8 +8.76, O9 +8.86, O10 +9.02, O11 +12.6, O12 +8.97, O13 +5.86 (with η = 0.93, so of unsure sign), O14 +8.30, O15 +8.50, O16 +7.86, O17 +8.03, O18 +8.30, O19 +5.75 (with η = 0.91, so of unsure sign), O20 +7.42 (with η = 0.91, so of unsure sign), O21 +8.86.", "At another element's site that isn't called unsure, a coarser mesh of k-points may change the gradient by up to a quarter, or by 0.04 × 10²¹ V/m² where it is small.", "The remaining notes are on the crystal's structure and ground state.", "The magnetic order is undecided, since the lowest states are too close to rank with confidence.", "The electrons with a U may settle in several states, and this is the lowest that a search found in this cell.", "The crystal comes out as a metal with its U, which suits insulators: a U favours moments, and an order of charges or orbitals that would open a gap can be missed."]}, "run_times": {"this_property": ["r²SCAN+U single point with electric field gradients, 2 runs (37 atoms, spin-polarised): 3.3 min (128 k-points) and 8.2 min (240 k-points) on 16 vCPUs (AMD EPYC).", "r²SCAN+U single point (37 atoms, 224 k-points, spin-polarised): 23 min on 16 vCPUs (Intel Xeon).", "Together these used 9.1 vCPU-hours."]}}